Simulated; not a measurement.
{"formula": "MoFe6Al5", "space_group": "Immm", "property": "electric field gradients and quadrupole couplings", "method": {"name": "r²SCAN", "program": "dft", "known_error": "In our tests on 74 crystals, none a known magnet or with a U, 83 quadrupole couplings lay typically 10% from the measured ones, but small ones can be far off, and in four salts with nearly degenerate d orbitals Fe's Mössbauer splittings were mostly 1.6 to 3 times too large."}, "notes": ["The gradients are for atoms at rest. Vzz is the tensor's principal value of largest size. A coupling is the size of eQVzz/h, for the isotope's tabulated quadrupole moment Q (Stone, IAEA, INDC(NDS)-0833, 2021). A site's number counts its element's sites in the structure's order.", "The gradients are those of the magnetic state, whose order, uneven filling of the orbitals or slight distortion can give a site a gradient or an asymmetry that the structure's symmetry forbids. Where it makes a site's atoms differ, the largest is given. An NQR line leaves out the hyperfine field of that order, which would split it.", "The remaining notes are on the crystal's structure and ground state.", "r²SCAN puts the magnetic metals Cr, Fe and Co too low in energy beside many of their compounds, so one that has been made can seem unstable, most of all where that element is among its competing phases.", "r²SCAN can give a metal moments that are too large, or that the real one lacks, and can choose the wrong order."], "caution": "Some of these results are doubtful; see the notes after them.", "structure": {"cell": {"a": 4.27, "b": 5.579, "c": 12.772}, "sites": [["Mo", "2a", 0, 0, 0], ["Fe", "4h", 0, 0.2392, 0.5], ["Fe", "8l", 0, 0.2586, 0.1655], ["Al", "2d", 0.5, 0, 0.5], ["Al", "4i", 0, 0, 0.3277], ["Al", "4j", 0.5, 0, 0.1644]], "relaxed_in": "r²SCAN", "starting_structure": "a calculated one from the Alexandria database"}, "values": {"sites": {"Mo": {"Vzz_1e21_V_per_m2": -3.2, "asymmetry": 0.67, "isotope": "95Mo", "quadrupole_coupling_size_MHz": 1.7, "highest_NQR_line_MHz": 0.476}, "Fe1": {"Vzz_1e21_V_per_m2": 2.54, "asymmetry": 0.57}, "Fe2": {"Vzz_1e21_V_per_m2": -2.34, "asymmetry": 0.85}, "Al1": {"Vzz_1e21_V_per_m2": -2.03, "asymmetry": 0.29, "Vzz_axis": "along b (towards a neighbouring Mo)", "isotope": "27Al", "quadrupole_coupling_size_MHz": 7.18, "highest_NQR_line_MHz": 2.12}, "Al2": {"Vzz_1e21_V_per_m2": -0.7, "asymmetry": 0.08, "Vzz_axis": "at 38° to its shortest bond (to Fe)", "isotope": "27Al", "quadrupole_coupling_size_MHz": 2.48, "highest_NQR_line_MHz": 0.742}, "Al3": {"Vzz_1e21_V_per_m2": 0.68, "asymmetry": 0.8, "Vzz_axis": "along b (towards a neighbouring Al)", "isotope": "27Al", "quadrupole_coupling_size_MHz": 2.41, "highest_NQR_line_MHz": 0.658}}}, "ground_state": {"method": "r²SCAN", "program": "dft", "energy_above_hull_meV_per_atom": 116, "magnetic_order": "antiferromagnetic"}, "notes_on_the_results": {"notes": ["By Löwdin's projections, Al1's p orbital along the axis of Vzz holds 0.97 electrons, and the two across it 0.82 each on average; Al2's p orbital along the axis of Vzz holds 0.86 electrons, and the two across it 0.81 each on average; Al3's p orbital along the axis of Vzz holds 0.80 electrons, and the two across it 0.89 each on average. These counts move charge from anions to cations, so they compare only between sites with like neighbours, and to about 0.03 electron. In our tests an imbalance of under 0.2 electron followed the gradient poorly.", "At Mo, Fe1 and Fe2, a coarser mesh of k-points may change the gradient by up to a quarter, or by 0.04 × 10²¹ V/m² where it is small.", "Where the asymmetry is near 1, Vzz's sign and axis say little.", "The remaining notes are on the crystal's structure and ground state.", "Another structure of this formula, one from Alexandria in space group C2/m, lies 8 meV per atom below the crystal.", "In its magnetic order, a distortion strains the crystal by up to 2.1% and shifts atoms by up to 0.02 Å, which is averaged out in the structure that is given."]}, "run_times": {"this_property": ["r²SCAN single point with electric field gradients, 2 runs (24 atoms, spin-polarised): 75 s (288 k-points) and 2.4 min (672 k-points) on 16 vCPUs (AMD EPYC).", "r²SCAN single point (24 atoms, 288 k-points, spin-polarised): 85 s on 16 vCPUs (AMD EPYC).", "Together these used 81 vCPU-minutes."]}}